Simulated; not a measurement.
{"material": "amorphous Al₀.₈Zr₀.₂O₁.₃₇N₀.₁₅ on GaN", "family": "amorphous insulators on GaN and silicon carbide", "design": {"channel": "GaN", "host": "Al", "guest": "Zr", "share": 0.2, "nitrogen": 0.1}, "what": "one cell of amorphous Al₀.₈Zr₀.₂O₁.₃₇N₀.₁₅", "formula": "Al37Zr9N7O63", "method": "Quenched from the melt with the learned potential PET-MAD, which also gave the vibrations, and relaxed with its cell in r²SCAN (our DFT code). The gap with vibrations is from one snapshot, so its difference from the gap at rest is noisy. A gap is at Γ. It passes over one filled level for every 20 anions, and up to as many empty ones that are spread over fewer than ten atoms. The number of empty levels that are passed over is 1 in r²SCAN, 0 in HSE06, and in dielectric-dependent PBE0 0 at rest and 0 in the snapshot. So those four gaps may not all end on the same level. With no empty level passed over in each, and the same filled ones, the gaps would be 4.00, 4.99, 6.24 and 6.15 eV. Our DFT code is version 0.2.0, and VASP is version 6.6.1, in our patched build r10. PET-MAD gives forces in two ways, as the gradient of its energy and by a quicker direct prediction, which needn't agree with it. This cell was quenched with the gradient, and the glasses in the method's own check against measurements with the direct forces. The optical permittivity is from r²SCAN in VASP.", "check_against_measurements": {"summary": "Barriers for holes were compared with 18 photoemission values from three groups, mostly of simple oxides on GaN. A change of insulator within one group's values was 0.63 eV off, against 1.03 eV for predicting no change, but among the metal oxides alone it was hardly better than predicting no change. Barriers for electrons failed the same check (1.6 eV off, no better than no change), and oxynitrides, the interface's own dipole and the other properties are unchecked.", "properties": {"barrier for holes": {"bar": "missed, with an error in a change of 0.63 eV, where 0.5 was allowed and predicting no change gives 1.03", "least_change_taken_as_resolved": "0.65 eV"}}, "failed": {"barrier for electrons": "an error in a change of 1.63 eV, against a bar of 0.50 and 1.60 for predicting no change"}}, "known_limit": "Against 12 measured cases on GaN and SiC, ten of this method's conduction edges were within about 0.8 eV, as often high as low. MgO's was about 3 eV too low, and that of an oxide of Al and Ti 1.5 eV too high. So a change in the barrier for electrons between insulators was no better than predicting none.", "caveats": ["By our own rule, a cell is partly crystallised if its cations' strongest Bragg peak is over half a perfect crystal's. Glassy ones have 0.15 to 0.4 of it, and some lie between.", "The hybrid's gaps of these glasses can miss those of real films by about 2 eV either way. Silica's is 9.9 eV against a measured 8.9 (Afanas'ev and Stesmans, 2000), and MgO's barriers on GaN are 2.3 eV for holes and 0.1 for electrons, against a measured 1.2 and 2.8 (Supardan and colleagues, 2019)."], "quench_ps": 13.8, "partly_crystallised": false, "density_g_cm3": 3.598, "optical_permittivity_zz": 3.277, "gap_ev": {"r2scan": 4.269, "hse06": 4.986, "dielectric_dependent_pbe0": 6.237, "dielectric_dependent_pbe0_with_vibrations": 6.152}, "cations": {"Al": {"anions_around": 4.568, "median_bond_angstrom": 1.827}, "Zr": {"anions_around": 6.0, "median_bond_angstrom": 2.139}}, "largest_force_left_ev_angstrom": 0.05, "structure_from_learned_potential": {"lattice_angstrom": [[11.087, 0.0, 0.0], [0.0, 11.087, 0.0], [0.0, 0.0, 11.087]], "sites_fractional": [["N", 0.3804, 0.1849, 0.9513], ["O", 0.4556, 0.3087, 0.5254], ["O", 0.8583, 0.569, 0.6681], ["O", 0.2357, 0.5214, 0.8179], ["Al", 0.7976, 0.6851, 0.7619], ["Al", 0.2392, 0.1583, 0.3333], ["Al", 0.251, 0.6515, 0.906], ["Al", 0.9229, 0.1422, 0.2905], ["O", 0.3268, 0.6356, 0.0405], ["Zr", 0.3072, 0.055, 0.0756], ["O", 0.9541, 0.8696, 0.0645], ["Al", 0.7256, 0.7299, 0.0481], ["Zr", 0.5293, 0.2717, 0.0306], ["O", 0.9015, 0.1176, 0.461], ["Al", 0.0481, 0.0936, 0.5153], ["Al", 0.0692, 0.3409, 0.6562], ["Al", 0.706, 0.352, 0.2704], ["O", 0.8468, 0.2875, 0.3151], ["O", 0.5893, 0.4794, 0.6377], ["Al", 0.009, 0.8359, 0.6617], ["O", 0.083, 0.0864, 0.3448], ["Al", 0.2056, 0.9002, 0.8495], ["O", 0.6784, 0.1951, 0.5003], ["Al", 0.7462, 0.1684, 0.8213], ["O", 0.8185, 0.7204, 0.1782], ["O", 0.5776, 0.2423, 0.2797], ["Al", 0.7227, 0.9164, 0.6809], ["Zr", 0.797, 0.4444, 0.0121], ["O", 0.7086, 0.2897, 0.7018], ["O", 0.6463, 0.9198, 0.5384], ["O", 0.6326, 0.979, 0.3085], ["O", 0.4523, 0.1329, 0.677], ["O", 0.044, 0.1771, 0.6524], ["Al", 0.9747, 0.565, 0.5626], ["O", 0.5565, 0.7473, 0.0794], ["O", 0.846, 0.0779, 0.9336], ["O", 0.6313, 0.4205, 0.4195], ["O", 0.8558, 0.8231, 0.6851], ["O", 0.4751, 0.6783, 0.5928], ["Al", 0.9477, 0.1942, 0.9609], ["Al", 0.8, 0.6514, 0.3281], ["Al", 0.6642, 0.8437, 0.3996], ["O", 0.8215, 0.8193, 0.3701], ["Zr", 0.4783, 0.7891, 0.7519], ["N", 0.4985, 0.4066, 0.9099], ["O", 0.2776, 0.3236, 0.3821], ["O", 0.7387, 0.4975, 0.8351], ["N", 0.9402, 0.5879, 0.4011], ["Al", 0.5481, 0.9001, 0.0396], ["O", 0.4781, 0.8169, 0.3554], ["Al", 0.8394, 0.4068, 0.7367], ["Al", 0.6104, 0.3279, 0.571], ["Zr", 0.1046, 0.3231, 0.1265], ["O", 0.4723, 0.421, 0.1614], ["O", 0.9, 0.3362, 0.6008], ["O", 0.968, 0.2005, 0.1223], ["O", 0.2401, 0.1152, 0.5056], ["O", 0.4809, 0.0045, 0.1375], ["Al", 0.2433, 0.9603, 0.5868], ["Al", 0.9229, 0.4394, 0.3198], ["O", 0.2002, 0.4028, 0.995], ["Al", 0.8184, 0.1902, 0.5806], ["O", 0.0088, 0.4272, 0.7805], ["Al", 0.1638, 0.9318, 0.3247], ["O", 0.2232, 0.8497, 0.4509], ["O", 0.2961, 0.7715, 0.8156], ["O", 0.9772, 0.4431, 0.0251], ["O", 0.7886, 0.4934, 0.245], ["Al", 0.5811, 0.5009, 0.7964], ["O", 0.4396, 0.5528, 0.4042], ["N", 0.2953, 0.0078, 0.2697], ["O", 0.2036, 0.9362, 0.0027], ["Al", 0.1568, 0.1485, 0.7681], ["Al", 0.0736, 0.7033, 0.4092], ["O", 0.7887, 0.0717, 0.6956], ["O", 0.0986, 0.4541, 0.5459], ["Al", 0.1717, 0.4537, 0.4018], ["O", 0.4723, 0.0673, 0.437], ["N", 0.2385, 0.2879, 0.7065], ["O", 0.0529, 0.8208, 0.2962], ["O", 0.2385, 0.2078, 0.1746], ["Al", 0.0859, 0.4896, 0.9069], ["Al", 0.9038, 0.8506, 0.234], ["Zr", 0.4872, 0.5744, 0.0417], ["Al", 0.6129, 0.12, 0.3794], ["Al", 0.5098, 0.0049, 0.5856], ["Al", 0.4578, 0.967, 0.2989], ["O", 0.6598, 0.7606, 0.7447], ["O", 0.6086, 0.1533, 0.9004], ["O", 0.3921, 0.889, 0.595], ["Zr", 0.4521, 0.3823, 0.3463], ["Al", 0.5742, 0.5699, 0.5023], ["O", 0.7046, 0.3193, 0.1021], ["O", 0.5721, 0.9648, 0.7372], ["Al", 0.8388, 0.9804, 0.0536], ["O", 0.7082, 0.8964, 0.0268], ["N", 0.24, 0.0137, 0.7437], ["O", 0.4536, 0.9335, 0.9162], ["O", 0.072, 0.9503, 0.5739], ["O", 0.0551, 0.843, 0.8165], ["Al", 0.3428, 0.2186, 0.596], ["Zr", 0.3651, 0.7256, 0.4574], ["O", 0.842, 0.7078, 0.917], ["O", 0.6804, 0.5744, 0.0432], ["O", 0.0921, 0.6483, 0.9469], ["Al", 0.4767, 0.0761, 0.8327], ["O", 0.2094, 0.614, 0.3952], ["O", 0.6656, 0.6719, 0.4194], ["Al", 0.9884, 0.7699, 0.9459], ["Zr", 0.315, 0.3562, 0.8624], ["O", 0.501, 0.6299, 0.8511], ["O", 0.0934, 0.1887, 0.9081], ["O", 0.8424, 0.2934, 0.8827], ["O", 0.0517, 0.7085, 0.5736], ["O", 0.8648, 0.0118, 0.2124], ["N", 0.0746, 0.3997, 0.2834]]}, "structure_after_r2scan": {"lattice_angstrom": [[11.459, 0.033, 0.031], [0.033, 10.963, -0.237], [0.031, -0.237, 10.752]], "sites_fractional": [["N", 0.3824, 0.193, 0.9534], ["O", 0.4608, 0.307, 0.5278], ["O", 0.8593, 0.5681, 0.6633], ["O", 0.2312, 0.5252, 0.8254], ["Al", 0.7964, 0.6867, 0.7614], ["Al", 0.2385, 0.1522, 0.3356], ["Al", 0.2481, 0.6584, 0.9177], ["Al", 0.9223, 0.1473, 0.2889], ["O", 0.3318, 0.6434, 0.0486], ["Zr", 0.3183, 0.0467, 0.0717], ["O", 0.9526, 0.8778, 0.0657], ["Al", 0.7235, 0.7355, 0.048], ["Zr", 0.5281, 0.2781, 0.0337], ["O", 0.8982, 0.1152, 0.4581], ["Al", 0.0368, 0.0888, 0.5137], ["Al", 0.0667, 0.3421, 0.6597], ["Al", 0.7058, 0.352, 0.2691], ["O", 0.8427, 0.2897, 0.3147], ["O", 0.5955, 0.486, 0.634], ["Al", 0.0016, 0.8393, 0.6608], ["O", 0.0851, 0.0825, 0.3459], ["Al", 0.1998, 0.8979, 0.8474], ["O", 0.6775, 0.1931, 0.4865], ["Al", 0.7415, 0.1732, 0.8218], ["O", 0.8176, 0.7271, 0.1779], ["O", 0.578, 0.2378, 0.2687], ["Al", 0.7163, 0.914, 0.6872], ["Zr", 0.7991, 0.4522, 0.0206], ["O", 0.7049, 0.2909, 0.6976], ["O", 0.6434, 0.9162, 0.5403], ["O", 0.6331, 0.9565, 0.3037], ["O", 0.4489, 0.1303, 0.6771], ["O", 0.0542, 0.1792, 0.6504], ["Al", 0.9761, 0.5662, 0.5584], ["O", 0.5605, 0.7603, 0.0797], ["O", 0.8414, 0.0812, 0.9307], ["O", 0.6305, 0.4217, 0.4118], ["O", 0.8522, 0.8262, 0.6868], ["O", 0.4851, 0.6864, 0.5899], ["Al", 0.9414, 0.1974, 0.9573], ["Al", 0.8111, 0.6503, 0.3252], ["Al", 0.6883, 0.8444, 0.4018], ["O", 0.839, 0.8207, 0.3821], ["Zr", 0.4767, 0.7873, 0.7551], ["N", 0.4996, 0.4127, 0.9092], ["O", 0.2808, 0.3215, 0.388], ["O", 0.7402, 0.5018, 0.8363], ["N", 0.9483, 0.5859, 0.3919], ["Al", 0.5571, 0.9137, 0.0438], ["O", 0.4463, 0.7991, 0.3336], ["Al", 0.8421, 0.4103, 0.7377], ["Al", 0.6117, 0.3301, 0.5653], ["Zr", 0.1089, 0.305, 0.1209], ["O", 0.4731, 0.427, 0.1629], ["O", 0.899, 0.3266, 0.6047], ["O", 0.965, 0.1926, 0.1224], ["O", 0.2524, 0.111, 0.5036], ["O", 0.4868, 0.0169, 0.1485], ["Al", 0.2403, 0.9607, 0.5826], ["Al", 0.9269, 0.4333, 0.3107], ["O", 0.1983, 0.4061, 0.0041], ["Al", 0.8082, 0.189, 0.5765], ["O", 0.0065, 0.4328, 0.7872], ["Al", 0.1643, 0.9245, 0.3154], ["O", 0.2149, 0.8406, 0.4461], ["O", 0.2971, 0.7709, 0.8186], ["O", 0.976, 0.4411, 0.0355], ["O", 0.7951, 0.4925, 0.2379], ["Al", 0.587, 0.5029, 0.7985], ["O", 0.4434, 0.5488, 0.4071], ["N", 0.2936, 0.9984, 0.2644], ["O", 0.2029, 0.9336, 0.0061], ["Al", 0.1604, 0.1531, 0.7709], ["Al", 0.0813, 0.7037, 0.4063], ["O", 0.7796, 0.0711, 0.6921], ["O", 0.0934, 0.4519, 0.5484], ["Al", 0.1693, 0.4439, 0.4025], ["O", 0.4773, 0.0597, 0.4304], ["N", 0.2416, 0.2906, 0.7108], ["O", 0.0538, 0.8158, 0.2878], ["O", 0.2427, 0.2013, 0.175], ["Al", 0.0856, 0.4913, 0.9191], ["Al", 0.9078, 0.8547, 0.2358], ["Zr", 0.4897, 0.5856, 0.0474], ["Al", 0.6109, 0.1097, 0.3637], ["Al", 0.5055, 0.9986, 0.5827], ["Al", 0.4492, 0.9537, 0.2975], ["O", 0.6617, 0.7638, 0.7536], ["O", 0.6084, 0.1552, 0.9011], ["O", 0.3861, 0.8879, 0.5879], ["Zr", 0.4503, 0.377, 0.346], ["Al", 0.5786, 0.5762, 0.4966], ["O", 0.7044, 0.3231, 0.0968], ["O", 0.5639, 0.9615, 0.7399], ["Al", 0.8383, 0.986, 0.054], ["O", 0.7109, 0.9028, 0.0223], ["N", 0.2357, 0.0126, 0.7458], ["O", 0.4507, 0.9448, 0.928], ["O", 0.0685, 0.9498, 0.5733], ["O", 0.0534, 0.8396, 0.8169], ["Al", 0.3461, 0.2191, 0.595], ["Zr", 0.3596, 0.7198, 0.4557], ["O", 0.8461, 0.706, 0.9194], ["O", 0.6768, 0.5797, 0.048], ["O", 0.0935, 0.6536, 0.9627], ["Al", 0.4762, 0.082, 0.835], ["O", 0.2082, 0.603, 0.3933], ["O", 0.6725, 0.6755, 0.4103], ["Al", 0.9881, 0.7697, 0.948], ["Zr", 0.3187, 0.3666, 0.8668], ["O", 0.5046, 0.6342, 0.8537], ["O", 0.0858, 0.1962, 0.9111], ["O", 0.8405, 0.2973, 0.8803], ["O", 0.0505, 0.7086, 0.5741], ["O", 0.856, 0.0143, 0.2194], ["N", 0.0723, 0.3737, 0.2892]]}, "run_times": ["r²SCAN and HSE06 on the channel's crystal in our DFT code (4 atoms): 11 s on 16 vCPUs (Intel Xeon).", "melt and quench of the insulator on the channel with PET-MAD, 10 runs (303 atoms): 665 to 1,702 s each on 16 vCPUs (AMD EPYC, Intel Xeon).", "r²SCAN relaxation of the stack in our DFT code, 10 runs (393 atoms): 339 to 525 s each on 16 vCPUs (AMD EPYC, Intel Xeon).", "melt, quench and vibrations of the glass with PET-MAD, on its energy's gradient, 6 runs (116 atoms): 3,473 to 4,675 s each on 4 vCPUs (AMD EPYC).", "r²SCAN relaxation of the glass in our DFT code, 6 runs (116 atoms): 71 to 213 s each on 16 vCPUs (AMD EPYC).", "levels of the glass in our DFT code, once with HSE06 and twice with dielectric-dependent PBE0, 6 runs (116 atoms): 131 to 172 s each on 16 vCPUs (AMD EPYC)."]}